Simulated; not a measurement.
{"formula": "Ba3Hf2S7", "space_group": "I4/mmm", "property": "band gap under pressure", "method": {"name": "r²SCAN+rVV10, from cells of slightly less and more volume with the shape and atoms relaxed, at 0 K", "program": "dft", "known_error": "In our tests of r²SCAN on nine mostly stiff crystals without moments, the gap's dE/d ln V was on average 1.0 eV from the measured one and its dE/dP 7 meV per GPa, though a soft crystal's error per GPa can be many times that."}, "notes": ["The slopes leave out spin–orbit coupling, which can change them."], "caution": "The crystal's structure or ground state is in some doubt; see the notes after the results.", "values": {"gap_slope_with_pressure_meV_per_GPa": -28.0, "gap_slope_with_log_volume_eV": 1.94, "least_direct_gap_slope_with_log_volume_eV": 2.69, "hydrostatic_bulk_modulus_GPa": 69.4}, "structure": {"cell": {"a": 4.954, "c": 25.551}, "sites": [["Ba", "2a", 0, 0, 0], ["Ba", "4e", 0, 0, 0.1814], ["Hf", "4e", 0, 0, 0.4002], ["S", "2b", 0, 0, 0.5], ["S", "4e", 0, 0, 0.3024], ["S", "8g", 0, 0.5, 0.0958]], "relaxed_in": "r²SCAN+rVV10", "starting_structure": "a calculated one from the Alexandria database"}, "ground_state": {"method": "r²SCAN+rVV10", "program": "dft", "energy_above_hull_meV_per_atom": 5, "band_gap_eV": 1.02, "band_gap_with_spin_orbit_eV": 1.0, "magnetic_order": "none"}, "notes_on_the_results": {"notes": ["With 2% less and more volume (steps of 0.02 in ln V), and the shape and atoms relaxed, the pressure changes by +1.45 and −1.33 GPa, which is a bulk modulus of 69.4 GPa. Each 1% of volume changes a by 0.32% and c by 0.36%.", "The r²SCAN+rVV10 gap changes by −41 meV when squeezed and by +37 meV when stretched, so dE/d ln V is 1.94 eV and dE/dP is −28.0 meV per GPa.", "The least direct gap changes by −56 meV when squeezed and by +51 meV when stretched, so its dE/d ln V is 2.69 eV and its dE/dP is −38.7 meV per GPa.", "The remaining notes are on the crystal's structure and ground state.", "At its size, the gap in r²SCAN+rVV10 is typically 20 to 40% too narrow, by our tests, and can be under half the real one."]}, "run_times": {"this_property": ["r²SCAN+rVV10 relaxation in a fixed cell, 5 runs (12 atoms, 128 k-points): from 13 s (2 steps) to 19 s (5 steps) on 16 vCPUs (AMD EPYC), summing to 74 s.", "r²SCAN+rVV10 single point with band energies, 3 runs (12 atoms): from 15 s (49 k-points, bands at 20 k-points) to 17 s (100 k-points, bands at 17 k-points) on 4 vCPUs (AMD EPYC), summing to 47 s.", "Together these used 23 vCPU-minutes."]}}